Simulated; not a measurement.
{"formula": "Ba2Fe3O8", "space_group": "P-1", "property": "phonon spectrum", "method": {"name": "harmonic phonons by finite displacements in r²SCAN+U", "program": "The DFT code for the forces and phonopy 4.13 for the interpolation, with our own scripts for the force constants and sums", "known_error": "In our tests of r²SCAN on magnetic insulators, mostly with a U, the highest optical frequency at Γ, without any longitudinal shift, was typically 1% from the measured one and at worst 35% (17 crystals), and the entropy, which lacks the spins' part, up to 22% too low (4)."}, "notes": ["The force constants are from frozen waves at 8 distinct wavevectors, on a superlattice that is at least 10 Å across.", "The LO–TO splitting is from Born charges and ε∞ found by perturbation theory with PBEsol+U, on the crystal as relaxed in PBEsol+U, with a U of 3.5 eV on Fe, so the longitudinal modes and the highest frequency are less sure than the rest.", "The optical frequencies at Γ are without the shift of the longitudinal modes.", "The sums over the modes are given whether or not the crystal survives to each temperature, and leave out anharmonicity, thermal expansion and the spins' part.", "An instability between the calculated wavevectors could be missed, as could a weak one to a uniform strain.", "The Debye temperature is that of a Debye spectrum with the same mean frequency, and can lie far from the usual one, which rests on the sound waves.", "The dispersion's lines are in the reciprocal axes of the conventional cell, and run from Γ up to the wave that doubles the primitive cell. A point with * is interpolated, which is least sure for the lowest branches, and can make a real mode imaginary. At ζ = 0 the longitudinal modes have their shift for that direction.", "Wavevectors q are in the reciprocal axes of the conventional cell.", "The remaining notes are on the crystal's structure and ground state.", "In our tests on oxides, the gap in r²SCAN with a U missed measured ones by 0.5 eV on average, and was about as often too wide as too narrow.", "r²SCAN+U can choose the wrong magnetic order, or give one to a crystal that really has none.", "With a U, an order of the d orbitals can distort a crystal far more than it really does."], "caution": "Some of these results are doubtful; see the notes after them.", "values": {"has_imaginary_modes": false, "highest_frequency_cm-1": 706, "optical_frequencies_at_gamma_cm-1": [93, 100, 106, 108, 119, 136, 142, 158, 174, 193, 231, 236, 241, 249, 279, 303, 308, 337, 341, 346, 382, 385, 401, 416, 430, 465, 500, 506, 522, 559, 592, 593, 608, 619, 661, 664], "highest_longitudinal_frequency_at_gamma_cm-1": 701, "frequencies_at_zone_boundary_cm-1": {"q = (0, 1/2, 0)": [50, 69, 79, 81, 90, 96, 116, 121, 146, 150, 161, 170, 186, 213, 225, 254, 263, 271, 300, 311, 330, 349, 363, 384, 399, 418, 428, 443, 458, 508, 526, 528, 565, 600, 612, 622, 647, 667, 678], "q = (1/2, 1/2, 1/2)": [51, 73, 79, 88, 90, 100, 104, 105, 146, 151, 167, 184, 195, 229, 229, 261, 269, 279, 297, 317, 329, 345, 354, 364, 383, 394, 419, 443, 469, 488, 512, 557, 573, 576, 597, 612, 615, 695, 700], "q = (0, 1/2, 1/2)": [57, 75, 84, 87, 93, 101, 108, 118, 147, 148, 160, 177, 189, 211, 224, 258, 267, 274, 293, 310, 320, 340, 364, 387, 394, 418, 435, 464, 464, 508, 528, 533, 581, 584, 586, 624, 636, 658, 669], "q = (0, 0, 1/2)": [59, 65, 81, 82, 93, 104, 114, 127, 139, 150, 157, 175, 192, 228, 238, 240, 250, 273, 293, 307, 342, 344, 348, 386, 388, 400, 420, 438, 453, 500, 504, 522, 561, 603, 604, 617, 660, 666, 670], "q = (1/2, 0, 1/2)": [61, 79, 85, 88, 93, 106, 117, 126, 143, 153, 182, 192, 199, 215, 222, 248, 268, 269, 292, 297, 329, 339, 365, 367, 393, 404, 424, 433, 478, 491, 542, 549, 580, 586, 594, 602, 615, 670, 705], "q = (1/2, 1/2, 0)": [65, 67, 88, 92, 95, 100, 108, 119, 144, 148, 152, 182, 193, 228, 230, 257, 269, 282, 298, 324, 329, 349, 359, 360, 376, 400, 419, 428, 478, 522, 527, 556, 573, 576, 588, 599, 603, 672, 697], "q = (1/2, 0, 0)": [68, 68, 81, 89, 92, 97, 121, 123, 133, 150, 181, 194, 201, 216, 220, 255, 258, 271, 292, 301, 335, 336, 366, 374, 388, 407, 429, 430, 472, 488, 550, 552, 563, 577, 591, 626, 626, 668, 698]}, "dispersion_cm-1": {"(ζ, 0, 0)": {"ζ = 0": [0, 0, 0, 93, 100, 106, 108, 120, 137, 158, 174, 178, 195, 231, 236, 241, 257, 279, 303, 310, 340, 341, 368, 382, 385, 405, 416, 430, 466, 506, 522, 556, 563, 593, 603, 619, 643, 661, 685], "ζ = 1/4*": [40, 51, 79, 91, 97, 104, 116, 122, 128, 160, 173, 178, 192, 218, 245, 247, 257, 274, 291, 300, 337, 347, 371, 375, 386, 409, 420, 429, 468, 496, 531, 559, 568, 583, 595, 626, 630, 662, 695], "ζ = 1/2": [68, 68, 81, 89, 92, 97, 121, 123, 133, 150, 181, 194, 201, 216, 220, 255, 258, 271, 292, 301, 335, 336, 366, 374, 388, 407, 429, 430, 472, 488, 550, 552, 563, 577, 591, 626, 626, 668, 698]}, "(0, ζ, 0)": {"ζ = 0": [0, 0, 0, 93, 101, 106, 108, 120, 142, 150, 158, 174, 193, 231, 240, 241, 263, 279, 303, 309, 337, 341, 367, 382, 392, 416, 430, 435, 466, 506, 519, 522, 561, 593, 606, 619, 655, 661, 687], "ζ = 1/4*": [29, 46, 73, 87, 96, 101, 111, 115, 138, 150, 156, 172, 189, 227, 236, 248, 261, 276, 293, 316, 332, 351, 361, 384, 396, 416, 427, 441, 461, 503, 523, 526, 563, 597, 612, 618, 650, 666, 682], "ζ = 1/2": [50, 69, 79, 81, 90, 96, 116, 121, 146, 150, 161, 170, 186, 213, 225, 254, 263, 271, 300, 311, 330, 349, 363, 384, 399, 418, 428, 443, 458, 508, 526, 528, 565, 600, 612, 622, 647, 667, 678]}, "(0, 0, ζ)": {"ζ = 0": [0, 0, 0, 93, 101, 106, 108, 121, 138, 158, 174, 174, 210, 231, 240, 241, 249, 279, 303, 308, 339, 341, 346, 382, 385, 402, 416, 430, 465, 500, 506, 522, 559, 593, 602, 619, 661, 662, 668], "ζ = 1/4*": [31, 44, 73, 87, 92, 105, 111, 115, 144, 157, 165, 174, 203, 230, 238, 241, 249, 276, 298, 307, 340, 342, 347, 385, 386, 401, 418, 434, 459, 500, 505, 522, 560, 598, 603, 618, 661, 664, 669], "ζ = 1/2": [59, 65, 81, 82, 93, 104, 114, 127, 139, 150, 157, 175, 192, 228, 238, 240, 250, 273, 293, 307, 342, 344, 348, 386, 388, 400, 420, 438, 453, 500, 504, 522, 561, 603, 604, 617, 660, 666, 670]}}, "density_of_states": {"bin_width_cm-1": 40, "percent_of_modes": [0, 6, 13, 7, 6, 5, 8, 5, 6, 7, 6, 3, 4, 3, 7, 5, 3, 2]}, "mean_frequency_cm-1": 330, "mean_frequency_by_element_cm-1": {"Ba": 100, "Fe": 290, "O": 402}, "debye_temperature_of_the_mean_frequency_K": 632, "widest_gap_cm-1": 0, "zero_point_energy_meV_per_atom": 61.3, "vibrational_free_energy_meV_per_atom": {"50 K": 61, "100 K": 59, "200 K": 48, "298 K": 29, "600 K": -65, "1000 K": -246}, "vibrational_entropy_J_per_K_mol_atoms": {"50 K": 1.9, "100 K": 6.2, "200 K": 14.7, "298 K": 21.8, "600 K": 37.1, "1000 K": 49.3}, "isochoric_heat_capacity_J_per_K_mol_atoms": {"50 K": 3.9, "100 K": 8.8, "200 K": 15.9, "298 K": 19.7, "600 K": 23.3, "1000 K": 24.3}, "isochoric_specific_heat_at_298_K_J_per_g_K": 0.448, "mean_on_site_force_constant_N_per_m": {"Ba": 98, "Fe": 380, "O": 178}, "rms_displacement_along_one_axis_at_298_K_Å": {"Ba": 0.091, "Fe": 0.079, "O": 0.096}, "rms_displacement_along_one_axis_at_0_K_Å": {"Ba": 0.038, "Fe": 0.04, "O": 0.059}, "rms_displacement_by_axis_at_298_K_Å": {"Ba": {"a": 0.093, "b": 0.088, "c": 0.099}, "Fe": {"a": 0.078, "b": 0.081, "c": 0.08}, "O": {"a": 0.094, "b": 0.098, "c": 0.099}}}, "structure": {"cell": {"a": 5.265, "b": 6.391, "c": 6.476, "alpha": 110.29, "beta": 112.62, "gamma": 94.62}, "sites": [["Ba", "2i", 0.2534, 0.7198, 0.4456], ["Fe", "1a", 0, 0, 0], ["Fe", "2i", 0.4206, 0.2716, 0.9681], ["O", "2i", 0.1019, 0.0242, 0.7617], ["O", "2i", 0.2507, 0.2878, 0.1844], ["O", "2i", 0.3051, 0.4718, 0.7899], ["O", "2i", 0.3613, 0.8746, 0.1546]], "relaxed_in": "r²SCAN+U (U = 2.5 eV on Fe)", "starting_structure": "a guess, made by putting other elements into a known structure and scaling its cell"}, "ground_state": {"method": "r²SCAN+U", "program": "dft", "energy_above_hull_meV_per_atom": 54, "magnetic_order": "antiferromagnetic"}, "notes_on_the_results": {"notes": ["The zone's boundary is listed only where a wave doubles the cell. The softest mode there has 55% of its kinetic energy on Ba, 23% on Fe and 21% on O, and moves the atoms mostly along c.", "The spectrum has no gap wider than 6 cm⁻¹.", "The forces are those of its calculated antiferromagnetic order at 0 K.", "Its d or f orbitals are ordered, and how its modes split depends on which of their states the search found.", "The remaining notes are on the crystal's structure and ground state.", "The crystal's relaxation began in space group C2/m with 13 atoms in the primitive cell, and didn't keep that symmetry.", "Against the structure on which the magnetic orders were first compared, the lowest one's relaxation strains the crystal by up to 8.4% and shifts atoms by up to 0.92 Å."]}, "run_times": {"this_property": ["r²SCAN+U single point, 190 runs (spin-polarised): from 24 s (26 atoms, 96 k-points) to 83 s (52 atoms, 48 k-points) on 16 vCPUs (AMD EPYC), summing to 3.0 h.", "PBEsol+U single point, 3 runs (26 atoms, spin-polarised): from 8 s (30 k-points) to 26 s (126 k-points) on 16 vCPUs (AMD EPYC), summing to 45 s.", "PBEsol+U search for the lowest filling of the orbitals (26 atoms, 8 k-points, spin-polarised, light settings): 16 s on 4 vCPUs (AMD EPYC).", "PBEsol+U relaxation (26 atoms, 30 k-points, spin-polarised, 7 steps): 17 s on 16 vCPUs (AMD EPYC).", "PBEsol+U single point with band energies, 3 runs (26 atoms, 126 k-points, spin-polarised): from 32 s (bands at 15 k-points) to 56 s (bands at 112 k-points) on 16 vCPUs (AMD EPYC), summing to 2.1 min.", "PBEsol+U DFPT permittivity and Born charges with their ground state (26 atoms, 72 k-points, further k-points of its own for the field's response, spin-polarised): 2.8 min on 16 vCPUs (AMD EPYC).", "phonopy, phonon spectrum and thermal properties from given force constants (13 atoms): 7 s on 4 vCPUs (AMD EPYC).", "phonopy, phonon density of states from given force constants (13 atoms): 4 s on 4 vCPUs (AMD EPYC).", "phonopy, phonon dispersion from given force constants (13 atoms): 2 s on 4 vCPUs (AMD EPYC).", "Together these used 49 vCPU-hours."]}}